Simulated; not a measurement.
{"formula": "Ta9NbSeS3", "space_group": "P4mm", "property": "optical response and colour of a metal", "method": {"name": "r²SCAN+rVV10", "program": "dft", "known_error": "In our tests on 21 metals, its reflectance near 633 nm missed the measured one by 4 percentage points in the median, but by 19 to 28 in copper, TiN and AuAl₂, and in an earlier test by 38 in VN."}, "notes": ["The spectrum is that of independent particles, without local fields or spin–orbit coupling. The free electrons' damping isn't calculated, but taken as 0.1 eV. The transitions between bands are smeared by 0.1 eV, and their lifetimes, which would smooth peaks and dips, are left out.", "A reflectance is a flat surface's at normal incidence, and the colour is that of its mirror reflection in daylight. They and ε are means over polarisations. The film is free-standing and has that mean ε, and the sunlight is AM1.5G. The sphere is far smaller than the wavelength, and a value for a range is a mean over photon energy.", "Local fields would change ε most for light polarised perpendicular to its layers.", "The lowest plasmon is taken as the first energy at which ε₁ rises through zero with an ε₂ under 2, or under 5 if that zero is sharp. The strongest peak of energy loss can lie far higher. Over 8 eV ε₁ often grazes zero, so the plasmon can be many eV wide, and another zero could have counted. Its energy hasn't been tested against measurement."], "values": {"unscreened_plasma_energy_of_free_electrons_eV": 3.23, "least_unscreened_plasma_energy_over_polarisations_eV": 1.99, "polarisation_of_plasmon_and_onset": "across c", "lowest_plasmon_eV": 22.17, "interband_onset_eV": null, "reflectance_percent": {"450 nm": 44, "550 nm": 53, "633 nm": 55, "650 nm": 55}, "permittivity_at_633_nm": {"ε1": -0.62, "ε2": 22}, "interband_ε2": {"0.5 eV": 87, "0.75 eV": 54, "1 eV": 35, "1.25 eV": 30, "1.5 eV": 28, "2 eV": 21, "3 eV": 13, "5 eV": 13}, "plasmonic_quality_−ε1/ε2_at_633_nm": 0.03, "colour_CIELAB": {"L*": 78, "a*": 0, "b*": 8, "C*": 8}, "sunlight_absorbed_by_an_opaque_piece_percent": 43, "daylight_through_a_10_nm_film_percent": 25, "width_of_hyperbolic_range_eV": 0.0, "absorption_of_a_small_sphere_in_water_um2_per_um3": {"400 to 700 nm": 15, "700 to 1350 nm": 5.0}, "mean_interband_ε2_from_800_to_2500_nm": 42}, "structure": {"cell": {"a": 3.312, "c": 22.214}, "sites": [["Ta", "1a", 0, 0, 0], ["Ta", "1a", 0, 0, 0.1451], ["Ta", "1a", 0, 0, 0.4105], ["Ta", "1a", 0, 0, 0.5612], ["Ta", "1a", 0, 0, 0.7085], ["Ta", "1b", 0.5, 0.5, 0.0722], ["Ta", "1b", 0.5, 0.5, 0.4886], ["Ta", "1b", 0.5, 0.5, 0.6338], ["Ta", "1b", 0.5, 0.5, 0.9232], ["Nb", "1b", 0.5, 0.5, 0.2246], ["Se", "1b", 0.5, 0.5, 0.764], ["S", "1a", 0, 0, 0.2659], ["S", "1a", 0, 0, 0.8793], ["S", "1b", 0.5, 0.5, 0.3673]], "relaxed_in": "r²SCAN+rVV10", "starting_structure": "a calculated one, made by putting other elements into a structure from the Materials Project or the Crystallography Open Database and relaxing it with the learned potential PET-OMat"}, "ground_state": {"method": "r²SCAN+rVV10", "program": "dft", "energy_above_hull_meV_per_atom": 29, "magnetic_order": "none"}, "notes_on_the_results": {"notes": ["The free electrons' plasma energy is 3.23 eV (3.7 across c and 2.0 along c). The plasmon is given for light polarised across c, where the crystal conducts best. That polarisation's ε₁ first rises through zero at 2.76 eV, but with an ε₂ of 13 that is too damped to count as a plasmon. The lowest zero that is sharp, or has little loss, is the plasmon at 22.17 eV.", "For light polarised across c, the ε₂ of the transitions between bands is already over 1 at 0.3 eV, the lowest energy that is looked at, so no onset is given. A clear window, in which it stays under 1 just above the plasmon, is looked for only where the plasmon lies under 5 eV.", "At 633 nm, by axis, ε is −2.4 + 24i across c and 2.9 + 17i along c. Depending on the polarisation, it reflects 58% across c and 49% along c, a contrast of 10 points by the unrounded values.", "The absorption of a small sphere of it in water has no strong, clear peak between 0.5 and 5 eV, but rises to 34 μm² per μm³ by 5 eV. The sphere's plasmon needs ε₁ near −3.5 and a small ε₂.", "From 1.17 eV to 2.76 eV, ε₁ is negative for one polarisation and positive for another, and that is the widest of several such stretches. But to count as hyperbolic it has to be larger in size than ε₂ in both, and no such range is 0.05 eV wide. Within that stretch it comes nearest at 2.20 eV, where ε is −3.9 + 20i across c and 3.2 + 15i along c."]}, "run_times": {"this_property": ["r²SCAN+rVV10 single point with independent-particle optics (14 atoms, 242 k-points, 205 bands, k·p interpolation between the k-points): 3.6 min on 4 vCPUs (AMD EPYC)."]}}